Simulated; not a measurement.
{"formula": "SrRhF6", "space_group": "R-3", "property": "orbital make-up of the electronic states", "method": {"name": "r²SCAN, with Löwdin's projections of the states", "program": "our DFT code", "known_error": "In our tests on 61 crystals, our DFT code and VASP agreed within 0.05 eV on a centre and 1 point on a share nine times in ten, but another choice of orbitals often changes a share by 10 to 60% of itself, and typically moves a centre by 0.1 eV, or by 0.3 for an early metal's d and 0.7 for a metal's p."}, "notes": ["Our DFT code projects the states on free atoms' orbitals, made orthogonal by Löwdin's method, and our own script averages over energy, so counts and shares are approximate.", "A shell's centre is the mean energy of the middle 80% of its filled states, over all its element's atoms, and its marks are the means around their 10% and 90% points. Its count includes its share of the bonds, so a formally empty shell has one too.", "What a shell has below the lowest energy that is counted, as in the 2s bands of N, O and F, is left out, so its count can be short.", "Energies are from the valence-band top, and states are counted down to −12 eV. A shell may have gaps between its marks, so its centre is a mean and needn't be a level. Weight in a distant band can pull a mark far out, and the centre too.", "The shares of the highest filled and the lowest empty state are means over any states that are degenerate with them. Those within 0.3 eV can differ, since a flatter band nearby can outweigh that state.", "The rest of the states lies in shells that aren't named, such as most elements' outer s, or in no orbital, as between the atoms. Most metals' empty p shells aren't projected on, so their neighbours' counts and shares take in part of that weight.", "The empty d shell of Sr is projected on for the shares, and not for the counts.", "The d shell of Sr is wide enough to take in part of the neighbours' states, so its weight in the filled states can be too high.", "The remaining notes are on the crystal's structure and ground state.", "r²SCAN can choose the wrong magnetic order, or give one to a crystal that really has none."], "caution": "The crystal's structure or ground state is in some doubt; see the notes after the results.", "values": {"filled_shells": {"Rh 4d": {"electrons_per_atom": 6.6, "centre_eV": -3.32, "lower_mark_eV": -6.3, "upper_mark_eV": -0.1}, "F 2p": {"electrons_per_atom": 5.6, "centre_eV": -3.64, "lower_mark_eV": -5.7, "upper_mark_eV": -2.1}}, "shares_within_0.3_eV_of_the_valence_band_top_percent": {"Rh 4d": 63, "F 2p": 34, "Sr 4d": 1, "the rest": 1}, "shares_within_0.3_eV_of_the_conduction_band_bottom_percent": {"Rh 4d": 68, "F 2p": 30, "Sr 4d": 1, "the rest": 1}, "shares_of_the_highest_filled_state_percent": {"Rh 4d": 61, "F 2p": 38, "the rest": 1}, "shares_of_the_lowest_empty_state_percent": {"Rh 4d": 71, "F 2p": 25, "Sr 4d": 3, "the rest": 1}, "other_spins_edge_below_the_valence_band_top_eV": 0.34, "other_spins_edge_above_the_conduction_band_bottom_eV": 2.35, "top_and_bottom_have_opposite_spins": false}, "structure": {"cell": {"a": 5.316, "c": 15.145}, "sites": [["Sr", "3a", 0, 0, 0], ["Rh", "3b", 0, 0, 0.5], ["F", "18f", 0.0284, 0.3039, 0.4254]], "relaxed_in": "r²SCAN", "starting_structure": "a calculated one from the Alexandria database"}, "ground_state": {"method": "r²SCAN", "program": "our DFT code", "energy_above_hull_meV_per_atom": 36, "magnetic_order": "ferromagnetic", "kind_of_order_is_decided_in_this_method": false}, "notes_on_the_results": {"notes": ["The remaining notes are on the crystal's structure and ground state.", "The crystal lies 36 meV per atom above another structure of this formula, one built by analogy with a form of BaIrF₆, in space group R-3 too but with its atoms arranged differently.", "Another structure of this formula, one from the Materials Project in space group R-3m, lies 30 meV per atom below the crystal.", "The magnetic order is undecided, since the lowest states are too close to rank with confidence.", "The gap depends on the order: in r²SCAN and on the same k-points, another state, with opposed spins and no net moment, has a gap that is 0.13 eV wider.", "Without a U, the gap in r²SCAN of a compound with moments on an open d shell can be several times too narrow.", "The ground state leaves out spin–orbit coupling, which is strong on Rh, and can change or remove the moments, and with them the order and any gap."]}, "run_times": {"this_property": ["Our DFT code, r²SCAN single point with density of states, 2 runs (8 atoms, 7×7×7 k-mesh, 13×13×13 k-mesh for the density of states, spin-polarised): 27 to 40 s each on 16 vCPUs (AMD EPYC).", "Of these, the runs added for the analysis of the shells (methods run: r²SCAN) used 7.2 vCPU-minutes.", "Of these, the runs added for the analysis of the band edges (methods run: r²SCAN) used 11 vCPU-minutes.", "A calculation may also rest on runs that weren't added for it."]}}